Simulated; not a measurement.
{"film": "amorphous In–Ga–Zn oxide (In:Ga:Zn = 1:2:1)", "defect": "one added H", "method": "Plane-wave PAW DFT in VASP 6.6.1, with the potentials In_d, Ga_d_GW, Zn, O and H, at 450 eV, in a periodic amorphous cell of about 72 metal atoms, made self-consistent at the one k-point (¼, ¼, ¼). Each run begins with a rough one in PBEsol, which in a charged cell gives a BRMIX warning, as it starts from neutral atoms. Every run is a single point at a structure that r²SCAN relaxed in our DFT code, in a cell that a learned potential had quenched. A defect's structure is a minimum from a search about one site. It needn't be the lowest there, nor its charge the stable one. The cell has one defect for about 100 O, and a uniform background cancels any charge. Its O are matched to the perfect film's by the least movement, which also names any vacant site, and a distance from the defect is from the nearest of that site and its H. r²SCAN and LAK are meta-GGAs, and HSE06 is a screened hybrid. A quadrupole coupling, as NMR sees it, is C_Q = eQV_zz/h, where V_zz is the largest principal value in size of the electric field gradient at the nucleus, with the atoms at rest and no spin. η is that tensor's asymmetry, from 0 to 1, and near 1 the sign of C_Q means little. Q is 2.85783 for ²H, −25.58 for ¹⁷O, 772 for ¹¹⁵In, 107 for ⁷¹Ga and 122 for ⁶⁷Zn, in mb (Pyykkö, Mol. Phys. 116, 1328, 2018), the last good to 8%. The cores are frozen, so their polarisation is left out. The atoms described are any H, any hydroxyl's O, the nearest metal to any H on metal and, where electrons are trapped, the nearby metal or pair of metals whose spheres gain most s electrons in r²SCAN. Beside an H, those must also match the metals that hold the electrons in our DFT code. If that leaves no O or no metal, the most changed one is added, which is that within 4 Å whose 1s level the defect moves most, up or down. In, Ga and Zn count as bonded to O within 2.65, 2.35 and 2.5 Å, and to H within 2.45, 2.2 and 2.25, and H to O within 1.3.", "film's_making": "The film is modelled by 8 cubic, periodic and stoichiometric cells of 171 atoms, with no surface and no hydrogen of their own. A learned potential cooled each from a melt, at 10 K/ps from 1,900 to 700 K, at no pressure. r²SCAN relaxed the cells to zero pressure, though a cube keeps a shear stress of about 1 GPa, and aged them: it put a vacancy (neutral, and +2) or a proton at each O, or a hydride beside each metal atom, relaxed, undid that and relaxed again, and kept any form that was over 0.04 eV lower with no O–O or metal–metal bond. A wider search can still find lower ones. A sputtered or ALD film isn't made so, and its structure may differ.", "known_errors": "Against PySCF's r²SCAN with all electrons in 11 small molecules, the gradients at In, Ga and Zn were on average 10 to 12% too small with the usual potentials, and 2 to 4% with semicore ones, which free the next s and p shells. With either they were about 4% too small at O, and 3% too large at H. In four cells of amorphous InGaZnO₄, semicore potentials raised In's by 10%, Ga's by 9% and Zn's by 4%. No value here is corrected for that. In five defects' cells with the usual potentials, a cutoff of 600 eV or four k-points moved an element's in r²SCAN by under 1% on average. No larger cell was tried, and no second code has repeated a film.", "lab_check": "Against seven measured couplings of Zn, Ga and O in crystalline oxides and hydroxides, r²SCAN's median miss was 20%, which misses our bar of 15%, LAK's 20% and HSE06's 18%. r²SCAN's were 20 to 26% too small at three Ga, 43% at the one Zn, and up to 17% too large at three O. With semicore potentials, which we tried afterwards, its median miss was 18%. We found none at In or H, or in a film.", "series": "Quadrupole couplings: added H atoms in amorphous In–Ga–Zn oxide (In:Ga:Zn = 1:2:1)", "cell": {"name": "cell 8, site 122", "atoms_with_no_defect": "In18 Ga36 Zn18 O99", "side_Å": 12.93, "film's_density_g/cm³": 5.66}, "charge": "−1", "hydrogen_is": "H on metal", "atoms_within_4_Å_of_the_defect_or_described_below,_by_their_numbers_in_this_cell,_xyz_in_Å": "H 171: 0.00 0.00 0.00; Ga 32: -1.24 0.86 0.30; Ga 48: 0.49 -2.47 -0.79; O 111: -1.28 -2.11 -1.15; Ga 34: 0.54 0.27 -2.74; O 106: 1.38 -1.26 -2.16; O 141: -2.89 0.02 -0.27; O 96: -1.51 1.28 2.13; O 162: -0.22 -1.49 2.50; O 150: -1.37 2.55 -0.47; O 151: -1.28 0.66 -2.61; O 156: 1.05 2.68 0.90; O 122: 1.28 1.82 -2.10; O 74: 2.05 -2.25 0.30; Ga 37: 1.28 -2.48 2.00; Zn 60: -2.47 -0.90 -2.23; Ga 36: -0.92 -0.07 3.35; In 16: 0.42 3.53 -0.94; O 86: -0.04 -3.56 0.93; Zn 58: -0.10 3.05 2.36", "about_this_form": ["This form came from a search for H on metal, which usually isn't the lowest at this charge: in r²SCAN a hydroxyl beside a metal–metal bond is often lower.", "The film doesn't go back once this defect is undone, so its changes include a lasting rearrangement."], "nuclei": [{"nucleus": "²H of atom 171", "is": "an H on metal", "neighbours_(and_how_many_O_each_metal_has)": "Ga at 1.54 Å (3 O); nearest O at 2.73 and 2.85 Å", "C_Q_MHz": {"r²SCAN": 0.082, "LAK": 0.086, "HSE06": 0.083}, "η": {"r²SCAN": 0.03, "LAK": 0.03, "HSE06": 0.03}}, {"nucleus": "¹⁷O of atom 106", "is": "the most changed O within 4 Å", "neighbours_(and_how_many_O_each_metal_has)": "Ga at 1.84 Å (4 O), Ga at 1.85 Å (4 O), Ga at 2.03 Å (5 O)", "from_the_defect_Å": 2.85, "in_the_perfect_film": "Ga at 1.80 Å (4 O), Ga at 1.89 Å (5 O), Ga at 1.97 Å (5 O)", "moved_from_there_Å": 0.28, "in_the_perfect_film_in_r²SCAN": {"C_Q_MHz": 5.71, "η": 0.6}, "C_Q_MHz": {"r²SCAN": 6.59, "LAK": 6.14, "HSE06": 6.78}, "η": {"r²SCAN": 0.34, "LAK": 0.35, "HSE06": 0.35}}, {"nucleus": "⁷¹Ga of atom 32", "is": "the nearest metal to an H on metal", "neighbours": "O at 1.86, 1.90 and 1.93 Å; H at 1.54 Å; nearest metal Ga at 3.21 Å", "from_the_defect_Å": 1.54, "in_the_perfect_film": "O at 1.85, 1.86, 1.88 and 1.91 Å; nearest metal Ga at 3.19 Å", "moved_from_there_Å": 0.24, "in_the_perfect_film_in_r²SCAN": {"C_Q_MHz": -14.3, "η": 0.59}, "C_Q_MHz": {"r²SCAN": -28.6, "LAK": -28.4, "HSE06": -29.3}, "η": {"r²SCAN": 0.35, "LAK": 0.35, "HSE06": 0.34}}], "other_atoms_within_4_Å": {"columns": "the atom (and its neighbours), its distance from the defect in Å, C_Q in MHz in the perfect film in r²SCAN, the same here in r²SCAN, LAK and HSE06, and η here in r²SCAN", "rows": ["Ga 48 (5 O) 2.64 8.7 -24.4 -24.7 -25.4 0.14", "O 111 (InGaZn, was Ga3) 2.73 5.89 -3.35 -3.15 -3.50 0.68", "Ga 34 (4 O, was 5 O) 2.81 -10.4 23.5 23.4 24.1 0.07", "O 141 (InGa2Zn) 2.90 3.38 2.93 2.76 3.07 0.61", "O 96 (Ga3Zn) 2.91 3.34 3.01 2.81 3.16 0.38", "O 162 (Ga2Zn) 2.92 -5.13 -5.43 -5.11 -5.67 0.65", "O 150 (In2Ga) 2.93 4.79 4.22 3.93 4.37 0.91", "O 151 (InGa2Zn) 2.98 -2.07 -2.42 2.34 -2.50 0.99", "O 156 (InGaZn) 3.01 3.24 3.43 -3.19 3.62 0.98", "O 122 (InGa2) 3.06 5.40 5.08 4.70 5.33 0.80", "O 74 (Ga2Zn) 3.06 4.07 4.62 4.31 4.72 0.31", "Ga 37 (5 O) 3.43 11.7 9.5 9.6 9.9 0.89", "Zn 60 (5 O) 3.45 23.9 24.5 25.2 24.7 0.49", "Ga 36 (4 O) 3.48 11.1 11.9 11.9 12.5 0.12", "In 16 (6 O) 3.68 203 192 191 202 0.42", "O 86 (InGa2Zn) 3.68 -1.52 2.00 1.86 2.09 0.60", "Zn 58 (4 O) 3.85 30.4 35.1 35.8 35.5 0.14"]}, "run_times": ["r²SCAN ground state, with core levels and field gradients, in VASP, 2 runs (171 to 172 atoms): 720 to 869 s each on 16 vCPUs (AMD EPYC, Intel Xeon).", "LAK ground state, with core levels and field gradients, in VASP (172 atoms): 669 s on 16 vCPUs (Intel Xeon).", "HSE06 ground state, with core levels and field gradients, in VASP (172 atoms): 2,986 s on 16 vCPUs (Intel Xeon)."]}